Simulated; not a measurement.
{"formula": "Rh4SnSb3", "space_group": "Pm", "property": "Bader charges", "method": {"name": "r²SCAN, with Bader's analysis of the density", "program": "our DFT code", "known_error": "In our tests on over 100 crystals, our DFT code's and VASP's mean charges of an element differed by 0.01 e in the median, and by about 0.3 e at most, in perchlorates, where our DFT code's match a calculation with all the electrons."}, "notes": ["Sites are numbered by element in the order of the structure's list, and are given only where an element's atoms differ by 0.05 e or more.", "A Bader charge is not an oxidation state: in a salt it's usually smaller, and in an alloy it also counts how the atoms share the space.", "Our own script averages the atoms' charges, and gives any maximum of the density on a bond between two like atoms of a non-metal or metalloid to those atoms.", "Electrons between the atoms, as in an electride, count as an atom's unless the density has a maximum there.", "The values leave out spin–orbit coupling."], "values": {"mean_charges_e": {"Rh": -0.53, "Sn": 0.68, "Sb": 0.48}, "charges_of_unlike_sites_e": {"Rh1": -0.51, "Rh2": -0.5, "Rh3": -0.56, "Rh4": -0.54, "Sb1": 0.52, "Sb2": 0.43, "Sb3": 0.48}, "mean_basin_volumes_Å3": {"Rh": 17.9, "Sn": 18.0, "Sb": 19.5}}, "structure": {"cell": {"a": 5.902, "b": 3.901, "c": 6.434, "beta": 90.02}, "sites": [["Rh", "1a", 0, 0, 0], ["Rh", "1a", 0.4969, 0, 0.8961], ["Rh", "1b", 0.0129, 0.5, 0.3904], ["Rh", "1b", 0.5071, 0.5, 0.4949], ["Sn", "1a", 0.8061, 0, 0.6028], ["Sb", "1a", 0.3074, 0, 0.2866], ["Sb", "1b", 0.1973, 0.5, 0.7821], ["Sb", "1b", 0.7034, 0.5, 0.1042]], "relaxed_in": "r²SCAN", "starting_structure": "a calculated one from the Open Quantum Materials Database"}, "ground_state": {"method": "r²SCAN", "program": "our DFT code", "energy_above_hull_meV_per_atom": 0, "magnetic_order": "none"}, "run_times": {"this_property": ["Our DFT code, r²SCAN single point with Bader charges (8 atoms, 600 k-points): 25 s on 16 vCPUs (AMD EPYC)."]}}